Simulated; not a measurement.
{"formula": "Sn4TeSe4", "space_group": "I4/m", "property": "orbital make-up of the electronic states", "method": {"name": "r²SCAN+rVV10, with Löwdin's projections of the states", "program": "our DFT code", "known_error": "In our tests on 61 crystals, our DFT code and VASP agreed within 0.05 eV on a centre and 1 point on a share nine times in ten, but another choice of orbitals often changes a share by 10 to 60% of itself, and typically moves a centre by 0.1 eV, or by 0.3 for an early metal's d and 0.7 for a metal's p."}, "notes": ["Our DFT code projects the states on free atoms' orbitals, made orthogonal by Löwdin's method, and our own script averages over energy, so counts and shares are approximate.", "A shell's centre is the mean energy of the middle 80% of its filled states, over all its element's atoms, and its marks are the means around their 10% and 90% points. Its count includes its share of the bonds, so a formally empty shell has one too.", "Energies are from the Fermi level, and states are counted down to −17 eV. A shell may have gaps between its marks, so its centre is a mean and needn't be a level. Weight in a distant band can pull a mark far out, and the centre too.", "Densities of states are of both spins, and are converged to about 5%, except beside narrow peaks and in dips. Those at the Fermi level are averaged over about 0.1 eV, so beside a steep edge they take in its tail.", "The rest of the states lies in shells that aren't named, such as most elements' outer s, or in no orbital, as between the atoms.", "These states are calculated without spin–orbit coupling, which would split Se 4p, Sn 5p and Te 5p."], "structure": {"cell": {"a": 9.368, "c": 5.8}, "sites": [["Sn", "8h", 0.0964, 0.3041, 0], ["Te", "2a", 0, 0, 0], ["Se", "8h", 0.1893, 0.6035, 0]], "relaxed_in": "r²SCAN+rVV10", "starting_structure": "a calculated one from the Alexandria database"}, "values": {"filled_shells": {"Sn 5s": {"electrons_per_atom": 1.7, "centre_eV": -6.27, "lower_mark_eV": -9.9, "upper_mark_eV": -0.8}, "Sn 5p": {"electrons_per_atom": 1.9, "centre_eV": null, "lower_mark_eV": null, "upper_mark_eV": -1.3}, "Te 5s": {"electrons_per_atom": 1.8, "centre_eV": -10.99, "lower_mark_eV": -11.3, "upper_mark_eV": -6.8}, "Te 5p": {"electrons_per_atom": 4.4, "centre_eV": -2.19, "lower_mark_eV": -6.0, "upper_mark_eV": -0.6}, "Se 4p": {"electrons_per_atom": 4.4, "centre_eV": -3.15, "lower_mark_eV": -6.5, "upper_mark_eV": -1.0}}, "states_at_the_fermi_level_per_eV_per_atom": 0.41, "mean_states_per_eV_per_atom_in_ranges_from_the_fermi_level": {"−1.5 to 0 eV": 0.49, "−0.3 to 0 eV": 0.49, "0 to 0.3 eV": 0.39, "0 to 1.5 eV": 0.17}, "shares_at_the_fermi_level_percent": {"Se 4p": 42, "Sn 5s": 26, "Sn 5p": 15, "Te 5p": 13, "Te 5s": 1, "the rest": 4}, "states_at_the_fermi_level_per_eV_per_atom_of_its_element": {"Sn 5s": 0.24, "Sn 5p": 0.14, "Te 5s": 0.022, "Te 5p": 0.47, "Se 4p": 0.39}}, "ground_state": {"method": "r²SCAN+rVV10", "program": "our DFT code", "energy_above_hull_meV_per_atom": 61, "magnetic_order": "none"}, "notes_on_the_results": {"notes": ["Part of Sn 5p lies far down, among the s bands, which pull its lower mark down to −13.0 eV, and can pull its centre too, which comes out at −4.58 eV, so neither is given as a value.", "Within 1.5 eV of the Fermi level the density of states, per eV and atom and averaged over about 0.1 eV, is highest (0.67) at −1.00 eV. Within 1.5 eV of the Fermi level it is lowest (0.005) at +1.15 eV."]}, "run_times": {"this_property": ["Our DFT code, r²SCAN+rVV10 single point with density of states (9 atoms, 7×7×7 k-mesh, 13×13×13 k-mesh for the density of states): 36 s on 16 vCPUs (AMD EPYC)."]}}